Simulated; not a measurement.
{"material": "amorphous SiO₂/largely crystalline HfO₂ with an oxide layer of 75% Zr and 25% La", "family": "dipole layers between amorphous silica and largely crystalline hafnia", "design": {"dopant": "La", "codopant": "Zr", "share": 75}, "added_cations_1e14_per_cm2": {"La": 1.81, "Zr": 5.44}, "method": "Learned potentials made this structure. NEP89 quenched the two films, and PET-MAD relaxed them, and then, with every mass set to 25 u, melted the middle of the stack at 5000 K, held it at 3200 K for 4.5 ps, cooled it to 1400 K in 9 ps and then to 100 K, and relaxed it. r²SCAN at 500 eV (PAW, Γ point, dipole correction) then relaxed it for up to 12 steps, towards 0.12 eV/Å. Atoms tagged 0 stayed where the potentials put them, and those tagged 2 moved as one body. The undoped stacks' and crystalline oxides' values were calculated beforehand in the DFT code, with the same PAW files. A threshold shift is the vacuum step of a blank, which is the same stack with a layer of HfO₂, less this stack's.", "check_against_measurements": "This method missed its check: for six elements, differences between mean shifts were 0.32 V off, where 0.25 was allowed and predicting no change gives 0.44. That supports a large change's direction, and not its size. The other quantities are unchecked. No measured shift was compared for Zr.", "limits": "There is no silicon channel, gate metal or fixed charge, and the layer was put at the interface by hand. The potentials have no explicit long-range electrostatics. PET-MAD's energies favour large dipoles more than r²SCAN's do, so it probably exaggerates differences between layers. The slab's free faces can set its gap. The melt's height is fixed by an assumed volume for each oxide, which the added thickness mostly repeats.", "note": "This is one small glass. Its step scatters from glass to glass by 0.6 to 1.2 V, depending on the layer, so only the mean of many is a prediction. A state's shares are as the DFT code divides it among the atoms, and another division would give other shares.", "zero_of_the_shifts": "The blank only adds HfO₂ to HfO₂, which should shift nothing, yet its vacuum step lies 0.26 ± 0.05 V from that of the stack with no layer, for an unknown cause. So the zero of these shifts is unsure by about that much, and those from the blank were mostly more negative than the measured ones. This layer's mean shift is negative from the blank and positive from the stack with no layer, so the calculation doesn't show which way it moves a threshold.", "threshold_shift_of_all_cells_V": {"mean": -0.254, "standard_error": 0.067, "cells": 128, "mean_from_the_stack_with_no_layer": 0.01}, "r2SCAN": {"vacuum_step_hafnia_less_silica_eV": -1.069, "slab_gap_eV": 4.298, "highest_filled_state_shares": {"O": 0.95, "Si": 0.01, "Hf": 0.01, "Zr": 0.02, "La": 0.01}, "lowest_empty_state_shares": {"O": 0.39, "Si": 0.03, "Hf": 0.13, "Zr": 0.44, "La": 0.01}, "threshold_shift_V": -0.558, "largest_force_left_eV_per_angstrom": 0.097, "dopants": {"La": {"effective_coordination_number": 5.05, "oxygen_bond_angstrom": 2.388, "share_of_its_oxygens_on_Si": 0.27, "share_of_its_oxygens_on_Hf": 0.73}, "Zr": {"effective_coordination_number": 4.8, "oxygen_bond_angstrom": 2.048, "share_of_its_oxygens_on_Si": 0.48, "share_of_its_oxygens_on_Hf": 0.52}}, "Si_O_Si_bridges": 40, "oxygens_on_one_Si": 16, "O_O_bonds": 0}, "structure_from_the_learned_potentials": {"cell_angstrom": [10.5, 10.5, 29.0], "elements": "O O O Si O Si Si Si O O O O O O Si O Si Si O O O O O O Si O Si O O Si Si Si O Si O O O Si Si O O O O O O O O Si O O O Si O Si O O O O O O Si O Si O Si O Si O Si O Si O O O O O O O Hf O O O O O O Hf Hf Hf O Hf O Hf O O Hf O O O O O O O O O O Hf O O Hf O O O O Hf O Hf Hf O O O O Hf O Hf O O Hf O O O Hf Hf O O Hf Hf Hf Hf O Hf Hf O O Hf O O O O Zr O O La Zr O O O O Zr Zr O La O Zr O O Zr O", "tags": "10100011111111100111100011000101010111110011101110101110000000100111000011211211212212221111122212121121122211221111222221211221111121222221222111111111111111111111111", "positions_angstrom": [[3.756, 8.513, 10.422], [4.009, 0.845, 5.672], [4.496, 10.006, 14.533], [4.506, 9.771, 5.787], [3.148, 3.468, 6.139], [2.521, 4.906, 6.736], [3.13, 4.808, 9.68], [8.892, 3.028, 9.203], [8.374, 3.774, 14.882], [4.527, 7.294, 14.357], [0.314, 4.443, 12.617], [7.009, 1.436, 15.063], [1.625, 4.741, 10.337], [9.25, 9.683, 12.749], [8.066, 2.311, 14.19], [4.399, 2.02, 8.032], [7.486, 9.611, 5.978], [4.07, 1.905, 9.621], [3.932, 2.189, 13.204], [2.74, 0.977, 9.902], [7.87, 0.474, 10.878], [7.993, 0.663, 5.837], [10.472, 0.589, 6.221], [8.596, 8.468, 5.564], [6.266, 0.22, 10.925], [5.69, 7.421, 11.606], [9.773, 7.464, 6.12], [3.448, 8.718, 5.076], [9.188, 4.302, 8.249], [1.601, 0.864, 11.072], [3.411, 1.947, 6.734], [4.491, 3.733, 13.096], [0.634, 7.739, 5.23], [0.76, 3.66, 11.26], [2.069, 1.305, 7.393], [7.87, 9.343, 15.448], [0.036, 0.497, 10.913], [9.201, 10.107, 11.201], [4.416, 7.324, 15.985], [7.525, 3.255, 10.067], [2.666, 6.396, 6.028], [0.243, 10.16, 8.617], [9.207, 8.826, 10.145], [3.721, 3.39, 10.067], [1.58, 2.329, 11.751], [9.349, 5.873, 6.047], [5.949, 9.71, 9.724], [2.258, 8.523, 11.064], [1.164, 8.09, 9.968], [8.902, 1.745, 8.115], [5.356, 1.489, 10.496], [9.834, 4.478, 6.761], [4.014, 5.955, 10.342], [7.126, 3.693, 11.606], [10.083, 3.08, 10.308], [1.863, 9.152, 6.916], [10.144, 7.732, 7.697], [6.03, 9.548, 5.205], [9.42, 3.087, 5.955], [0.948, 4.583, 6.91], [9.185, 1.55, 6.515], [3.348, 5.159, 8.093], [4.899, 7.277, 10.209], [7.209, 9.273, 7.541], [2.166, 7.961, 5.801], [7.925, 5.048, 12.014], [10.392, 8.633, 9.054], [5.554, 3.926, 11.863], [1.078, 0.036, 7.277], [4.611, 9.432, 7.385], [5.838, 8.989, 8.339], [5.655, 7.423, 8.728], [2.344, 2.998, 15.606], [3.131, 3.16, 18.321], [1.887, 4.345, 23.872], [9.586, 1.71, 14.268], [8.355, 9.069, 18.367], [4.326, 0.836, 23.922], [6.907, 9.767, 19.609], [0.445, 4.139, 16.866], [1.922, 2.599, 21.915], [6.145, 2.804, 18.157], [1.886, 0.845, 23.868], [7.139, 7.84, 23.873], [0.588, 0.696, 20.251], [5.764, 4.34, 22.399], [0.516, 4.342, 22.396], [8.432, 6.088, 23.496], [1.045, 4.335, 20.168], [7.325, 2.617, 19.802], [9.523, 0.684, 16.58], [2.474, 4.64, 16.789], [7.611, 2.522, 12.656], [4.329, 4.338, 23.923], [5.764, 0.838, 22.4], [9.577, 0.841, 23.924], [0.688, 1.784, 18.011], [1.924, 9.59, 21.914], [0.912, 9.322, 18.113], [9.58, 4.34, 23.922], [4.317, 5.757, 16.51], [0.832, 7.769, 20.311], [9.895, 2.593, 22.106], [7.235, 6.124, 18.046], [0.439, 8.758, 15.176], [8.43, 9.588, 23.498], [9.9, 9.593, 22.109], [4.647, 2.588, 22.109], [9.854, 0.155, 18.449], [8.809, 3.542, 19.05], [7.174, 6.091, 21.913], [9.898, 6.091, 22.103], [3.383, 8.151, 19.79], [4.625, 1.531, 18.397], [6.104, 7.98, 20.244], [0.372, 2.255, 16.037], [8.429, 2.59, 23.499], [4.649, 9.587, 22.106], [7.175, 9.585, 21.915], [7.139, 4.342, 23.869], [1.888, 7.839, 23.866], [2.491, 6.402, 19.916], [1.925, 6.087, 21.91], [1.207, 7.79, 16.652], [9.784, 7.043, 17.02], [4.649, 6.088, 22.106], [0.513, 0.844, 22.399], [5.808, 0.976, 20.215], [3.08, 0.793, 19.519], [6.193, 4.264, 20.377], [2.017, 9.51, 19.839], [1.71, 2.441, 19.622], [9.58, 7.838, 23.919], [8.339, 0.79, 19.66], [0.516, 7.839, 22.394], [5.767, 7.838, 22.399], [3.18, 6.087, 23.495], [3.179, 2.59, 23.498], [4.329, 7.837, 23.923], [6.025, 6.079, 19.625], [3.18, 9.587, 23.497], [7.172, 2.589, 21.916], [7.136, 0.839, 23.869], [6.004, 10.308, 15.849], [1.326, 0.738, 14.997], [5.31, 3.983, 14.466], [1.7, 6.16, 18.079], [2.49, 7.594, 12.388], [1.673, 5.95, 13.386], [5.783, 8.132, 16.467], [4.448, 1.265, 16.41], [6.402, 4.361, 16.257], [7.905, 7.647, 16.646], [1.814, 6.061, 15.381], [2.15, 9.99, 11.831], [5.78, 10.084, 12.305], [7.688, 6.311, 15.144], [4.585, 8.556, 12.851], [8.847, 5.483, 13.687], [3.164, 8.188, 16.523], [9.883, 5.401, 18.685], [5.89, 10.376, 17.925], [9.676, 10.109, 14.655], [4.194, 5.654, 19.26], [10.286, 6.722, 13.535], [3.241, 1.246, 14.762], [3.205, 4.723, 12.98]]}, "structure_after_r2SCAN": {"cell_angstrom": [10.5, 10.5, 29.0], "elements": "O O O Si O Si Si Si O O O O O O Si O Si Si O O O O O O Si O Si O O Si Si Si O Si O O O Si Si O O O O O O O O Si O O O Si O Si O O O O O O Si O Si O Si O Si O Si O Si O O O O O O O Hf O O O O O O Hf Hf Hf O Hf O Hf O O Hf O O O O O O O O O O Hf O O Hf O O O O Hf O Hf Hf O O O O Hf O Hf O O Hf O O O Hf Hf O O Hf Hf Hf Hf O Hf Hf O O Hf O O O O Zr O O La Zr O O O O Zr Zr O La O Zr O O Zr O", "tags": "10100011111111100111100011000101010111110011101110101110000000100111000011211211212212221111122212121121122211221111222221211221111121222221222111111111111111111111111", "positions_angstrom": [[3.821, 8.512, 10.403], [4.009, 0.845, 5.672], [4.726, 9.952, 14.488], [4.506, 9.771, 5.787], [3.148, 3.468, 6.139], [2.521, 4.906, 6.736], [3.165, 4.8, 9.681], [8.926, 3.019, 9.191], [8.608, 3.753, 14.785], [4.789, 7.254, 14.264], [0.395, 4.395, 12.616], [7.305, 1.384, 14.947], [1.66, 4.734, 10.337], [9.329, 9.682, 12.732], [8.336, 2.289, 14.084], [4.399, 2.02, 8.032], [7.486, 9.611, 5.978], [4.126, 1.905, 9.626], [4.071, 2.114, 13.063], [2.809, 0.958, 9.895], [7.958, 0.475, 10.814], [7.993, 0.663, 5.837], [10.472, 0.589, 6.221], [8.596, 8.468, 5.564], [6.355, 0.238, 10.883], [5.786, 7.409, 11.551], [9.773, 7.464, 6.12], [3.448, 8.718, 5.076], [9.188, 4.302, 8.249], [1.67, 0.852, 11.063], [3.411, 1.947, 6.734], [4.612, 3.668, 13.059], [0.634, 7.739, 5.23], [0.806, 3.63, 11.242], [2.069, 1.305, 7.393], [8.189, 9.321, 15.395], [0.111, 0.48, 10.9], [9.27, 10.098, 11.188], [4.72, 7.312, 15.895], [7.562, 3.25, 10.033], [2.666, 6.396, 6.028], [0.243, 10.16, 8.617], [9.266, 8.793, 10.164], [3.771, 3.391, 10.071], [1.647, 2.32, 11.726], [9.349, 5.873, 6.047], [5.975, 9.732, 9.702], [2.331, 8.526, 11.057], [1.237, 8.103, 9.949], [8.902, 1.745, 8.115], [5.433, 1.505, 10.472], [9.834, 4.478, 6.761], [4.03, 5.955, 10.348], [7.248, 3.714, 11.572], [10.129, 3.063, 10.286], [1.863, 9.152, 6.916], [10.144, 7.732, 7.697], [6.03, 9.548, 5.205], [9.42, 3.087, 5.955], [0.948, 4.583, 6.91], [9.185, 1.55, 6.515], [3.348, 5.159, 8.093], [4.938, 7.257, 10.202], [7.209, 9.273, 7.541], [2.166, 7.961, 5.801], [8.046, 5.084, 11.916], [10.432, 8.623, 9.057], [5.683, 3.931, 11.852], [1.078, 0.036, 7.277], [4.611, 9.432, 7.385], [5.838, 8.989, 8.339], [5.655, 7.423, 8.728], [2.638, 2.96, 15.501], [3.529, 3.135, 18.169], [2.413, 4.33, 23.74], [9.86, 1.707, 14.135], [8.776, 9.034, 18.254], [4.852, 0.821, 23.79], [7.35, 9.744, 19.483], [0.776, 4.134, 16.754], [2.448, 2.583, 21.783], [6.544, 2.791, 18.036], [2.412, 0.83, 23.736], [7.664, 7.824, 23.741], [1.038, 0.672, 20.117], [6.289, 4.324, 22.267], [1.041, 4.326, 22.264], [8.957, 6.073, 23.364], [1.494, 4.323, 20.041], [7.76, 2.59, 19.656], [9.843, 0.694, 16.485], [2.805, 4.612, 16.653], [7.809, 2.546, 12.581], [4.854, 4.323, 23.791], [6.289, 0.822, 22.268], [10.102, 0.826, 23.792], [1.094, 1.756, 17.865], [2.45, 9.574, 21.782], [1.295, 9.296, 17.992], [10.105, 4.325, 23.79], [4.626, 5.754, 16.428], [1.285, 7.756, 20.187], [10.42, 2.578, 21.974], [7.569, 6.089, 17.925], [0.731, 8.739, 15.056], [8.956, 9.572, 23.366], [10.426, 9.578, 21.977], [5.172, 2.572, 21.977], [10.271, 0.149, 18.333], [9.248, 3.446, 18.836], [7.699, 6.075, 21.781], [10.424, 6.075, 21.971], [3.81, 8.107, 19.585], [5.043, 1.5, 18.274], [6.562, 7.96, 20.118], [0.665, 2.268, 15.924], [8.954, 2.575, 23.367], [5.174, 9.572, 21.974], [7.7, 9.569, 21.783], [7.664, 4.327, 23.737], [2.414, 7.823, 23.734], [2.891, 6.362, 19.757], [2.45, 6.071, 21.778], [1.504, 7.768, 16.528], [10.114, 6.972, 16.916], [5.174, 6.072, 21.974], [1.038, 0.828, 22.267], [6.26, 0.965, 20.087], [3.508, 0.769, 19.389], [6.716, 4.268, 20.244], [2.46, 9.476, 19.693], [2.14, 2.415, 19.468], [10.106, 7.823, 23.787], [8.773, 0.759, 19.553], [1.041, 7.824, 22.262], [6.292, 7.822, 22.267], [3.705, 6.072, 23.363], [3.704, 2.574, 23.365], [4.854, 7.822, 23.791], [6.394, 6.064, 19.514], [3.705, 9.571, 23.365], [7.698, 2.573, 21.784], [7.661, 0.823, 23.737], [6.308, 10.259, 15.743], [1.588, 0.713, 14.892], [5.392, 3.846, 14.462], [2.056, 6.124, 17.949], [2.61, 7.597, 12.369], [1.831, 5.922, 13.308], [6.093, 8.108, 16.354], [4.788, 1.22, 16.313], [6.672, 4.339, 16.155], [8.244, 7.618, 16.55], [2.089, 6.044, 15.267], [2.221, 9.986, 11.826], [5.92, 10.085, 12.268], [7.945, 6.28, 15.066], [4.719, 8.557, 12.812], [9.043, 5.474, 13.558], [3.464, 8.158, 16.437], [10.247, 5.375, 18.611], [6.305, 10.351, 17.804], [9.963, 10.116, 14.584], [4.583, 5.552, 19.182], [10.472, 6.732, 13.431], [3.508, 1.208, 14.698], [3.334, 4.662, 12.916]]}, "run_times": ["melt and quench of 2 cells with the learned potential PET-MAD, 64 runs (167 atoms): 2,457 to 5,868 s each on 4 vCPUs (AMD EPYC, Intel Xeon).", "r²SCAN relaxation, 128 runs (167 atoms): 83 to 925 s each on 16 vCPUs (AMD EPYC, Intel Xeon).", "HSE06 single point, 4 runs (167 atoms): 431 to 597 s each on 16 vCPUs (AMD EPYC)."]}